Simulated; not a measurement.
{"material": "amorphous SiO₂/largely crystalline HfO₂ with an oxide layer of 75% P and 25% Pa", "family": "dipole layers between amorphous silica and largely crystalline hafnia", "design": {"dopant": "P", "codopant": "Pa", "share": 25}, "added_cations_1e14_per_cm2": {"P": 5.44, "Pa": 1.81}, "method": "Learned potentials made this structure. NEP89 quenched the two films, and PET-MAD relaxed them, and then, with every mass set to 25 u, melted the middle of the stack at 5000 K, held it at 3200 K for 4.5 ps, cooled it to 1400 K in 9 ps and then to 100 K, and relaxed it. r²SCAN at 500 eV (PAW, Γ point, dipole correction) then relaxed it for up to 12 steps, towards 0.12 eV/Å. Atoms tagged 0 stayed where the potentials put them, and those tagged 2 moved as one body. The undoped stacks' and crystalline oxides' values were calculated beforehand in the DFT code, with the same PAW files. A threshold shift is the vacuum step of a blank, which is the same stack with a layer of HfO₂, less this stack's. In trials with P alone, no chain of bonds joined the silica to the hafnia in 3 of 16 cells. The shift of such a cell is that of two separate faces with the oxide between them, and not of a bonded gate stack.", "check_against_measurements": "This method missed its check: for six elements, differences between mean shifts were 0.32 V off, where 0.25 was allowed and predicting no change gives 0.44. That supports a large change's direction, and not its size. The other quantities are unchecked. No measured shift was compared for P. No measured shift was compared for Pa.", "limits": "There is no silicon channel, gate metal or fixed charge, and the layer was put at the interface by hand. The potentials have no explicit long-range electrostatics. PET-MAD's energies favour large dipoles more than r²SCAN's do, so it probably exaggerates differences between layers. The slab's free faces can set its gap. The melt's height is fixed by an assumed volume for each oxide, which the added thickness mostly repeats.", "note": "This is one small glass. Its step scatters from glass to glass by 0.6 to 1.2 V, depending on the layer, so only the mean of many is a prediction. A state's shares are as the DFT code divides it among the atoms, and another division would give other shares.", "zero_of_the_shifts": "The blank only adds HfO₂ to HfO₂, which should shift nothing, yet its vacuum step lies 0.26 ± 0.05 V from that of the stack with no layer, for an unknown cause. So the zero of these shifts is unsure by about that much, and those from the blank were mostly more negative than the measured ones.", "threshold_shift_of_all_cells_V": {"mean": -0.594, "standard_error": 0.094, "cells": 126, "mean_from_the_stack_with_no_layer": -0.326}, "r2SCAN": {"vacuum_step_hafnia_less_silica_eV": -1.744, "slab_gap_eV": 3.457, "highest_filled_state_shares": {"Si": 0.0, "O": 0.93, "Hf": 0.04, "P": 0.0, "Pa": 0.03}, "lowest_empty_state_shares": {"Si": 0.0, "O": 0.1, "Hf": 0.01, "P": 0.0, "Pa": 0.88}, "threshold_shift_V": -0.348, "largest_force_left_eV_per_angstrom": 0.31, "dopants": {"P": {"effective_coordination_number": 3.94, "oxygen_bond_angstrom": 1.537, "share_of_its_oxygens_on_Si": 0.08, "share_of_its_oxygens_on_Hf": 0.67}, "Pa": {"effective_coordination_number": 5.84, "oxygen_bond_angstrom": 2.191, "share_of_its_oxygens_on_Si": 0.08, "share_of_its_oxygens_on_Hf": 0.33}}, "Si_O_Si_bridges": 46, "oxygens_on_one_Si": 4, "O_O_bonds": 0}, "structure_from_the_learned_potentials": {"cell_angstrom": [10.5, 10.5, 30.0], "elements": "Si O Si Si Si O O O O Si O O Si O O O O O Si O O Si O O Si Si O Si O Si O O O O Si O O Si O Si O O O Si Si O Si Si Si O Si O O O Si O O O O O O O O Si O O O O O Si O O O Hf Hf Hf Hf Hf Hf O Hf O Hf O O O O O Hf Hf O O O O Hf O O O Hf O O O O O Hf O O O O Hf Hf Hf Hf O O O O O O O O Hf O Hf O O O Hf O O O O Hf O O O O Hf O Hf O O Hf O P Pa O O O O P O O O O O P O O P O P P O O O O O O Pa O O", "tags": "1111011000111011111000110010011000100100011110010011110001100100001101111212212111112121222112222111121212112122121122111121122111221122222212221111111111111111111111111111", "positions_angstrom": [[9.408, 8.741, 11.54], [8.882, 10.255, 11.536], [6.714, 7.761, 11.737], [2.676, 7.911, 9.106], [8.864, 7.868, 6.174], [10.057, 2.109, 11.796], [2.201, 7.63, 10.611], [5.533, 2.681, 6.512], [7.373, 4.471, 5.872], [2.384, 2.802, 8.727], [3.097, 9.626, 12.127], [9.289, 3.989, 10.115], [5.233, 5.025, 11.645], [10.433, 10.126, 8.403], [3.219, 9.429, 9.022], [9.085, 1.493, 9.555], [9.4, 8.084, 10.032], [3.27, 1.652, 9.478], [8.082, 7.512, 9.256], [9.747, 3.645, 5.223], [7.304, 3.575, 8.316], [9.928, 2.061, 5.603], [6.26, 6.228, 12.032], [0.425, 8.784, 12.121], [4.35, 5.27, 8.632], [6.373, 3.944, 7.022], [3.29, 3.114, 15.075], [0.784, 9.171, 7.391], [3.167, 4.187, 8.512], [2.959, 5.974, 13.572], [2.292, 7.359, 13.183], [6.188, 0.344, 5.493], [8.029, 0.079, 7.338], [1.421, 7.861, 8.076], [10.073, 2.594, 10.267], [2.064, 2.247, 7.264], [4.922, 0.519, 7.846], [6.017, 2.191, 12.975], [10.311, 8.581, 6.254], [8.949, 4.845, 6.005], [3.718, 6.763, 8.711], [3.83, 5.425, 12.35], [8.231, 7.916, 12.339], [8.496, 4.554, 8.855], [4.092, 0.281, 9.194], [1.906, 10.106, 6.707], [2.13, 1.106, 6.131], [8.895, 1.125, 12.391], [5.07, 1.144, 6.346], [5.334, 5.141, 7.363], [4.677, 10.083, 11.983], [5.638, 8.812, 12.364], [5.035, 10.495, 10.456], [7.881, 5.925, 9.39], [7.746, 10.481, 5.733], [3.649, 1.097, 5.547], [9.071, 6.394, 5.499], [5.098, 4.981, 10.035], [5.593, 3.548, 12.164], [9.815, 1.931, 7.232], [0.899, 1.515, 5.132], [4.982, 0.922, 12.834], [9.45, 4.824, 7.562], [9.256, 0.728, 8.171], [8.181, 7.773, 7.659], [7.981, 8.925, 5.293], [1.864, 4.825, 13.93], [7.432, 1.788, 12.31], [8.751, 1.072, 5.016], [2.003, 8.411, 12.01], [6.81, 8.073, 10.115], [1.035, 2.861, 9.627], [5.511, 8.917, 20.635], [7.088, 9.138, 24.555], [5.403, 7.751, 18.846], [8.838, 6.554, 23.456], [5.336, 1.302, 23.454], [3.599, 5.323, 20.882], [5.336, 6.551, 23.458], [6.628, 6.289, 19.154], [6.882, 5.158, 20.725], [3.888, 6.305, 14.892], [5.107, 3.338, 16.068], [2.268, 3.719, 20.863], [1.835, 10.432, 24.925], [7.217, 3.178, 20.269], [0.091, 5.145, 22.977], [0.868, 5.67, 18.861], [0.087, 9.14, 24.556], [1.836, 6.552, 23.461], [0.084, 10.394, 22.972], [8.884, 0.975, 21.072], [1.865, 6.322, 21.379], [3.585, 10.389, 22.97], [0.087, 3.888, 24.558], [7.088, 2.415, 23.166], [1.834, 2.738, 24.982], [2.068, 8.997, 21.154], [0.515, 5.859, 16.878], [1.596, 2.282, 18.871], [8.715, 5.905, 21.234], [8.838, 7.989, 24.983], [10.434, 3.318, 20.409], [5.336, 10.43, 24.927], [7.236, 10.074, 20.856], [0.088, 7.67, 23.166], [4.941, 4.028, 20.226], [4.853, 2.336, 17.7], [8.835, 10.431, 24.93], [3.807, 9.963, 20.889], [8.838, 1.302, 23.456], [3.587, 9.138, 24.554], [0.101, 9.628, 20.897], [1.837, 7.992, 24.984], [0.653, 7.253, 15.322], [2.533, 6.671, 17.047], [7.089, 10.388, 22.97], [3.586, 7.664, 23.168], [8.711, 8.931, 21.167], [1.451, 1.353, 21.227], [5.505, 0.983, 21.339], [8.859, 2.302, 19.488], [0.086, 2.422, 23.163], [5.381, 2.227, 19.631], [10.194, 9.528, 15.787], [7.088, 7.665, 23.167], [8.834, 5.18, 24.928], [1.84, 7.787, 19.195], [0.401, 7.9, 17.594], [2.132, 9.172, 16.305], [5.337, 2.738, 24.98], [3.583, 5.137, 22.974], [0.1, 5.629, 20.71], [5.327, 6.265, 21.446], [7.084, 5.139, 22.972], [3.586, 2.415, 23.167], [5.335, 5.18, 24.93], [3.585, 3.887, 24.558], [8.838, 2.739, 24.983], [1.834, 1.304, 23.452], [5.248, 10.281, 17.41], [5.337, 7.989, 24.981], [7.087, 3.886, 24.556], [1.837, 5.181, 24.937], [1.824, 3.561, 14.9], [9.76, 1.203, 15.89], [7.598, 0.269, 16.563], [3.658, 6.686, 19.433], [8.673, 3.975, 18.256], [6.069, 2.537, 14.54], [6.723, 10.355, 17.699], [1.46, 1.217, 16.472], [0.107, 7.67, 20.25], [0.853, 2.56, 14.384], [9.216, 0.808, 13.93], [7.001, 0.899, 18.985], [3.897, 6.357, 16.463], [9.049, 5.606, 16.471], [3.686, 1.047, 19.689], [1.381, 2.612, 20.316], [7.105, 9.059, 18.492], [0.752, 8.525, 16.177], [8.306, 4.302, 16.794], [4.917, 7.4, 16.891], [4.283, 4.972, 16.919], [3.478, 9.093, 18.942], [6.806, 4.405, 16.599], [1.018, 9.932, 19.05], [1.328, 4.165, 16.241], [2.628, 0.404, 17.789], [9.609, 1.329, 17.978], [8.845, 3.203, 15.87]]}, "structure_after_r2SCAN": {"cell_angstrom": [10.5, 10.5, 30.0], "elements": "Si O Si Si Si O O O O Si O O Si O O O O O Si O O Si O O Si Si O Si O Si O O O O Si O O Si O Si O O O Si Si O Si Si Si O Si O O O Si O O O O O O O O Si O O O O O Si O O O Hf Hf Hf Hf Hf Hf O Hf O Hf O O O O O Hf Hf O O O O Hf O O O Hf O O O O O Hf O O O O Hf Hf Hf Hf O O O O O O O O Hf O Hf O O O Hf O O O O Hf O O O O Hf O Hf O O Hf O P Pa O O O O P O O O O O P O O P O P P O O O O O O Pa O O", "tags": "1111011000111011111000110010011000100100011110010011110001100100001101111212212111112121222112222111121212112122121122111121122111221122222212221111111111111111111111111111", "positions_angstrom": [[9.471, 8.705, 11.555], [9.003, 10.238, 11.573], [6.762, 7.751, 11.731], [2.679, 7.912, 9.106], [8.864, 7.868, 6.174], [10.096, 2.114, 11.817], [2.248, 7.608, 10.624], [5.533, 2.681, 6.512], [7.373, 4.471, 5.872], [2.384, 2.802, 8.727], [3.139, 9.584, 12.172], [9.285, 3.97, 10.118], [5.308, 4.995, 11.654], [10.433, 10.126, 8.403], [3.214, 9.434, 9.033], [9.089, 1.476, 9.567], [9.441, 8.07, 10.038], [3.27, 1.651, 9.481], [8.118, 7.506, 9.255], [9.747, 3.645, 5.223], [7.304, 3.575, 8.316], [9.928, 2.061, 5.603], [6.334, 6.207, 12.002], [0.479, 8.694, 12.166], [4.35, 5.27, 8.632], [6.373, 3.944, 7.022], [3.431, 3.056, 15.176], [0.784, 9.171, 7.391], [3.167, 4.187, 8.512], [3.043, 5.914, 13.662], [2.383, 7.287, 13.209], [6.188, 0.344, 5.493], [8.029, 0.079, 7.338], [1.421, 7.861, 8.076], [10.077, 2.58, 10.276], [2.064, 2.247, 7.264], [4.922, 0.519, 7.846], [6.081, 2.165, 12.991], [10.311, 8.581, 6.254], [8.949, 4.845, 6.005], [3.718, 6.763, 8.711], [3.967, 5.366, 12.486], [8.273, 7.908, 12.346], [8.501, 4.548, 8.856], [4.094, 0.283, 9.199], [1.906, 10.106, 6.707], [2.13, 1.106, 6.131], [8.996, 1.088, 12.457], [5.07, 1.144, 6.346], [5.334, 5.141, 7.363], [4.711, 10.065, 11.995], [5.68, 8.796, 12.359], [5.035, 10.496, 10.467], [7.902, 5.923, 9.398], [7.746, 10.481, 5.733], [3.649, 1.097, 5.547], [9.071, 6.394, 5.499], [5.076, 4.977, 10.054], [5.716, 3.508, 12.132], [9.815, 1.931, 7.232], [0.899, 1.515, 5.132], [5.032, 0.903, 12.857], [9.45, 4.824, 7.562], [9.256, 0.728, 8.171], [8.181, 7.773, 7.659], [7.981, 8.925, 5.293], [1.975, 4.709, 13.962], [7.513, 1.709, 12.409], [8.751, 1.072, 5.016], [2.063, 8.349, 12.044], [6.856, 8.087, 10.117], [1.032, 2.856, 9.623], [5.914, 8.805, 20.714], [7.492, 9.015, 24.693], [5.705, 7.744, 18.886], [9.242, 6.431, 23.594], [5.739, 1.18, 23.592], [3.999, 5.234, 20.983], [5.74, 6.429, 23.595], [6.978, 6.289, 19.239], [7.28, 5.107, 20.759], [3.877, 6.215, 15.052], [5.255, 3.154, 16.204], [2.585, 3.661, 20.989], [2.238, 10.31, 25.063], [7.57, 3.107, 20.329], [0.495, 5.023, 23.115], [1.079, 5.536, 18.98], [0.491, 9.018, 24.694], [2.24, 6.43, 23.599], [0.487, 10.272, 23.11], [9.32, 0.783, 21.072], [2.271, 6.212, 21.519], [3.988, 10.267, 23.108], [0.491, 3.766, 24.696], [7.491, 2.293, 23.304], [2.238, 2.616, 25.119], [2.459, 8.923, 21.299], [0.582, 5.755, 17.054], [1.905, 2.174, 19.038], [9.095, 5.797, 21.349], [9.242, 7.867, 25.121], [10.756, 3.198, 20.575], [5.74, 10.308, 25.064], [7.721, 9.87, 21.012], [0.491, 7.548, 23.304], [5.236, 3.916, 20.154], [4.999, 1.921, 17.711], [9.238, 10.309, 25.068], [4.215, 9.848, 21.024], [9.242, 1.18, 23.593], [3.991, 9.016, 24.692], [0.491, 9.498, 21.073], [2.24, 7.87, 25.122], [0.965, 7.105, 15.498], [2.707, 6.503, 17.318], [7.492, 10.266, 23.108], [3.99, 7.542, 23.306], [9.152, 8.775, 21.582], [1.82, 1.276, 21.388], [5.936, 0.879, 21.427], [9.214, 2.207, 19.557], [0.49, 2.3, 23.301], [5.728, 2.077, 19.702], [10.599, 9.446, 15.75], [7.491, 7.542, 23.305], [9.237, 5.058, 25.065], [2.166, 7.726, 19.223], [0.523, 7.809, 17.714], [2.405, 8.997, 16.645], [5.74, 2.616, 25.118], [3.986, 5.015, 23.112], [0.494, 5.535, 20.861], [5.727, 6.101, 21.576], [7.488, 5.016, 23.11], [3.989, 2.293, 23.304], [5.738, 5.057, 25.068], [3.989, 3.764, 24.695], [9.242, 2.617, 25.121], [2.238, 1.182, 23.59], [6.012, 9.594, 17.818], [5.741, 7.867, 25.119], [7.49, 3.764, 24.693], [2.24, 5.059, 25.075], [1.977, 3.504, 14.986], [10.09, 1.112, 15.906], [8.113, -0.03, 16.709], [4.034, 6.672, 19.577], [9.084, 3.917, 18.33], [6.124, 2.536, 14.56], [7.443, 10.109, 17.994], [1.768, 1.075, 16.578], [0.506, 7.576, 20.374], [1.021, 2.455, 14.512], [9.373, 0.767, 13.99], [7.397, 0.912, 18.988], [4.024, 6.202, 16.614], [9.13, 5.47, 16.471], [4.019, 0.964, 19.885], [1.707, 2.53, 20.491], [8.079, 9.098, 18.988], [1.023, 8.401, 16.329], [8.513, 4.128, 16.905], [5.088, 7.207, 16.99], [4.432, 4.793, 17.001], [3.808, 9.064, 19.061], [6.987, 4.072, 16.918], [1.345, 9.831, 19.178], [1.448, 4.132, 16.301], [2.896, 0.374, 17.99], [9.944, 1.336, 17.98], [9.002, 3.024, 15.962]]}, "run_times": ["melt and quench of 2 cells with the learned potential PET-MAD, 64 runs (172 atoms): 2,131 to 17,304 s each on 4 vCPUs (AMD EPYC, Intel Xeon).", "r²SCAN relaxation, 128 runs (172 atoms): 285 to 2,963 s each on 16 vCPUs (AMD EPYC, Intel Xeon).", "HSE06 single point, 4 runs (172 atoms): 396 to 627 s each on 16 vCPUs (AMD EPYC)."]}